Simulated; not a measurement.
{"material": "amorphous SiO₂/largely crystalline HfO₂ with an oxide layer of Ac, at 10.9×10¹⁴ cations/cm²", "family": "thinner and thicker dipole layers between amorphous silica and largely crystalline hafnia", "design": {"dopant": "Ac", "codopant": null, "share": 50, "cations": 12}, "added_cations_1e14_per_cm2": {"Ac": 10.88}, "method": "Learned potentials made this structure. NEP89 quenched the two films, and PET-MAD relaxed them, and then, with every mass set to 25 u, melted the middle of the stack at 5000 K, held it at 3200 K for 4.5 ps, cooled it to 1400 K in 9 ps and then to 100 K, and relaxed it. r²SCAN at 500 eV (PAW, Γ point, dipole correction) then relaxed it for up to 12 steps, towards 0.12 eV/Å. Atoms tagged 0 stayed where the potentials put them, and those tagged 2 moved as one body. The undoped stacks' and crystalline oxides' values were calculated beforehand in the DFT code, with the same PAW files. A threshold shift is the vacuum step of a blank, which is the same stack with a layer of HfO₂, less this stack's. The blank's layer has as many cations as this one. What HSE06 adds to the blank is taken from a blank with eight. No cell was tested for whether bonds still join the silica to the hafnia.", "check_against_measurements": "At this dose the method failed its check. With La, Al and Y, mean shifts from the blank were 0.37 V off, where predicting no shift gives 0.29, though the three came out in the measured order. From the stack with no layer, which wasn't the check's zero, they were 0.20 V off. The measured values were interpolated or scaled from other doses, and the other elements and quantities are unchecked at this one. No measured shift was compared for Ac.", "limits": "There is no silicon channel, gate metal or fixed charge, and the layer was put at the interface by hand. The potentials have no explicit long-range electrostatics. PET-MAD's energies favour large dipoles more than r²SCAN's do, so it probably exaggerates differences between layers. The slab's free faces can set its gap. The melt's height is fixed by an assumed volume for each oxide, which the added thickness mostly repeats.", "note": "This is one small glass. Its step scatters from glass to glass by 0.6 to 1.2 V, depending on the layer, so only the mean of many is a prediction. A state's shares are as the DFT code divides it among the atoms, and another division would give other shares.", "zero_of_the_shifts": "The blank only adds HfO₂ to HfO₂, which should shift nothing, yet its vacuum step lies 0.41 ± 0.05 V from that of the stack with no layer, for an unknown cause. So the zero of these shifts is unsure by about that much, and those from the blank were mostly more negative than the measured ones.", "threshold_shift_of_all_cells_V": {"mean": -0.761, "standard_error": 0.081, "cells": 127, "mean_from_the_stack_with_no_layer": -0.349}, "r2SCAN": {"vacuum_step_hafnia_less_silica_eV": -1.468, "slab_gap_eV": 3.341, "highest_filled_state_shares": {"O": 0.89, "Si": 0.0, "Hf": 0.0, "Ac": 0.11}, "lowest_empty_state_shares": {"O": 0.4, "Si": 0.0, "Hf": 0.6, "Ac": 0.0}, "threshold_shift_V": 0.325, "largest_force_left_eV_per_angstrom": 0.093, "dopants": {"Ac": {"effective_coordination_number": 5.25, "oxygen_bond_angstrom": 2.509, "share_of_its_oxygens_on_Si": 0.47, "share_of_its_oxygens_on_Hf": 0.39}}, "Si_O_Si_bridges": 40, "oxygens_on_one_Si": 16, "O_O_bonds": 0}, "structure_from_the_learned_potentials": {"cell_angstrom": [10.5, 10.5, 32.0], "elements": "O O O O O O Si O Si Si Si O O O O O Si Si Si O O O O O O Si Si Si O O O Si O O O O Si O O O O Si O O O O Si Si O O Si Si O O Si O O O O O Si Si Si Si O O O Si O O O Si O O Hf O O Hf O Hf O O O Hf O Hf O O O O Hf O Hf Hf Hf Hf O O O O O O Hf O O O Hf O Hf O O O O Hf O O Hf Hf O O O Hf O O Hf O Hf O O O Hf Hf O O O Hf Hf O O O O Hf O O Ac O O Ac O O Ac Ac O Ac O O O O O O Ac O O O Ac Ac Ac Ac O Ac O Ac O O", "tags": "101110011011010001010010011000100001011110010000100011110011111001010101211122122221221112212111211211222111121122221212211221122111221221112221111111111111111111111111111111", "positions_angstrom": [[8.022, 2.253, 10.365], [5.072, 6.774, 6.636], [6.73, 8.082, 10.976], [7.564, 1.389, 13.448], [1.538, 2.684, 12.066], [7.881, 7.636, 6.299], [1.552, 8.604, 6.642], [5.567, 6.748, 12.88], [4.156, 5.485, 9.962], [4.148, 9.952, 6.474], [7.816, 8.889, 15.753], [4.086, 7.027, 10.632], [2.979, 3.093, 6.544], [3.781, 0.588, 10.484], [3.766, 5.393, 8.366], [9.77, 1.144, 8.731], [4.413, 2.364, 6.775], [0.077, 8.228, 10.227], [8.202, 1.289, 9.135], [2.925, 4.542, 13.409], [1.189, 4.68, 8.125], [5.832, 3.13, 6.467], [2.443, 0.298, 12.773], [2.469, 7.542, 7.506], [9.342, 5.638, 5.578], [1.676, 5.528, 13.972], [3.906, 0.725, 12.097], [9.357, 4.074, 6.025], [6.7, 7.83, 8.491], [0.802, 9.751, 7.505], [1.026, 7.009, 9.707], [0.252, 5.694, 8.986], [4.373, 0.968, 5.927], [9.897, 6.681, 7.986], [2.63, 5.498, 6.043], [0.558, 5.397, 12.775], [3.447, 0.871, 8.928], [8.087, 2.381, 17.928], [0.666, 9.721, 10.055], [3.278, 4.361, 10.771], [8.513, 5.664, 12.429], [7.42, 2.819, 6.747], [1.883, 1.278, 8.745], [4.089, 2.35, 12.416], [0.444, 3.66, 5.937], [4.423, 2.023, 8.363], [1.805, 4.212, 6.668], [0.62, 0.262, 8.744], [8.015, 7.447, 16.514], [3.784, 10.035, 8.067], [9.432, 7.019, 6.446], [6.34, 7.835, 6.913], [4.977, 10.272, 12.793], [10.001, 5.183, 10.364], [7.483, 8.665, 9.617], [2.273, 6.999, 14.198], [8.34, 2.939, 5.339], [7.462, 1.465, 7.68], [9.227, 9.373, 15.101], [7.527, 10.291, 9.655], [2.968, 3.515, 12.141], [9.936, 6.049, 11.817], [5.625, 6.858, 11.28], [3.541, 6.37, 7.091], [8.438, 3.956, 7.423], [6.839, 8.586, 14.474], [2.795, 9.296, 5.769], [8.202, 3.499, 19.129], [5.598, 9.187, 6.349], [3.075, 9.299, 17.367], [0.24, 7.899, 5.902], [1.16, 1.304, 12.985], [7.787, 3.143, 24.643], [9.028, 8.445, 22.891], [2.502, 6.477, 22.537], [0.945, 10.131, 21.147], [7.786, 10.144, 24.644], [3.948, 1.39, 25.14], [9.67, 8.479, 18.923], [1.283, 6.639, 26.235], [7.831, 1.392, 26.6], [10.315, 6.641, 24.842], [10.314, 3.14, 24.844], [7.693, 3.054, 22.544], [2.578, 4.889, 26.612], [1.283, 3.139, 26.236], [3.524, 8.425, 22.905], [8.88, 10.302, 20.936], [7.153, 10.048, 16.668], [7.83, 4.891, 26.598], [6.538, 3.138, 26.23], [6.241, 10.101, 21.013], [9.2, 4.89, 25.128], [2.361, 3.209, 22.429], [4.967, 4.867, 20.48], [7.585, 10.107, 22.566], [0.137, 1.389, 26.656], [1.325, 4.882, 22.078], [4.611, 7.022, 16.29], [5.391, 1.388, 26.661], [4.326, 2.18, 16.576], [6.015, 3.439, 21.59], [1.284, 10.138, 26.236], [0.136, 4.89, 26.658], [2.537, 6.642, 24.654], [6.424, 8.366, 22.749], [7.756, 6.732, 22.517], [6.509, 1.329, 22.782], [5.08, 1.493, 21.317], [10.313, 10.139, 24.845], [1.22, 1.476, 22.858], [3.726, 4.826, 22.998], [5.061, 10.139, 24.848], [6.537, 6.638, 26.229], [2.578, 1.392, 26.613], [5.39, 8.388, 26.661], [3.834, 7.546, 18.009], [9.201, 1.39, 25.128], [8.521, 4.871, 22.92], [2.536, 3.144, 24.653], [7.788, 6.643, 24.643], [4.997, 8.38, 21.272], [3.741, 6.605, 20.925], [2.578, 8.391, 26.61], [3.95, 8.389, 25.139], [8.87, 6.848, 20.85], [10.088, 8.501, 20.895], [5.39, 4.889, 26.661], [7.83, 8.39, 26.598], [8.561, 2.668, 20.556], [2.468, 10.292, 22.524], [10.356, 1.349, 21.38], [0.136, 8.388, 26.658], [5.062, 3.139, 24.848], [9.375, 4.557, 18.691], [6.538, 10.138, 26.23], [9.201, 8.389, 25.128], [0.948, 1.767, 14.498], [9.021, 1.456, 22.96], [3.719, 1.427, 22.929], [5.062, 6.638, 24.847], [3.948, 4.889, 25.14], [2.536, 10.145, 24.654], [6.256, 6.37, 21.178], [7.615, 6.715, 18.823], [3.76, 10.211, 20.983], [6.857, 4.42, 19.281], [7.339, 5.805, 14.577], [5.422, 8.179, 19.235], [5.772, 5.418, 10.437], [3.641, 4.475, 16.319], [4.275, 8.343, 14.233], [0.72, 0.639, 17.507], [6.548, 2.11, 15.519], [4.323, 5.354, 18.645], [1.192, 4.826, 15.332], [3.638, 3.201, 20.787], [1.155, 7.462, 21.419], [5.41, 1.478, 19.348], [5.775, 4.285, 15.216], [1.182, 5.002, 19.498], [8.516, 3.673, 14.842], [10.235, 0.796, 12.399], [1.95, 6.885, 18.087], [8.204, 9.85, 12.754], [10.476, 2.791, 16.376], [0.618, 8.908, 16.982], [8.973, 2.997, 12.389], [1.024, 2.697, 20.597], [7.351, 0.23, 18.924], [1.88, 3.44, 17.796], [3.027, 1.245, 18.304], [9.044, 8.286, 9.675], [10.216, 7.685, 11.76]]}, "structure_after_r2SCAN": {"cell_angstrom": [10.5, 10.5, 32.0], "elements": "O O O O O O Si O Si Si Si O O O O O Si Si Si O O O O O O Si Si Si O O O Si O O O O Si O O O O Si O O O O Si Si O O Si Si O O Si O O O O O Si Si Si Si O O O Si O O O Si O O Hf O O Hf O Hf O O O Hf O Hf O O O O Hf O Hf Hf Hf Hf O O O O O O Hf O O O Hf O Hf O O O O Hf O O Hf Hf O O O Hf O O Hf O Hf O O O Hf Hf O O O Hf Hf O O O O Hf O O Ac O O Ac O O Ac Ac O Ac O O O O O O Ac O O O Ac Ac Ac Ac O Ac O Ac O O", "tags": "101110011011010001010010011000100001011110010000100011110011111001010101211122122221221112212111211211222111121122221212211221122111221221112221111111111111111111111111111111", "positions_angstrom": [[7.996, 2.29, 10.313], [5.072, 6.774, 6.636], [6.722, 8.134, 10.947], [7.613, 1.427, 13.323], [1.519, 2.796, 11.853], [7.881, 7.636, 6.299], [1.552, 8.604, 6.642], [5.406, 6.868, 12.822], [4.143, 5.579, 9.945], [4.148, 9.952, 6.474], [7.907, 8.926, 15.526], [4.08, 7.153, 10.494], [2.979, 3.093, 6.544], [3.794, 0.613, 10.475], [3.766, 5.393, 8.366], [9.77, 1.144, 8.731], [4.413, 2.364, 6.775], [0.099, 8.238, 10.197], [8.202, 1.289, 9.135], [2.832, 4.662, 13.343], [1.189, 4.68, 8.125], [5.832, 3.13, 6.467], [2.395, 0.441, 12.722], [2.469, 7.542, 7.506], [9.342, 5.638, 5.578], [1.604, 5.658, 13.941], [3.877, 0.86, 12.084], [9.357, 4.074, 6.025], [6.7, 7.83, 8.491], [0.802, 9.751, 7.505], [1.037, 7.016, 9.67], [0.252, 5.694, 8.986], [4.373, 0.968, 5.927], [9.897, 6.681, 7.986], [2.63, 5.498, 6.043], [0.46, 5.47, 12.778], [3.447, 0.871, 8.928], [8.176, 2.437, 17.773], [0.718, 9.71, 10.021], [3.216, 4.51, 10.731], [8.418, 5.789, 12.346], [7.42, 2.819, 6.747], [1.883, 1.278, 8.745], [4.043, 2.49, 12.332], [0.444, 3.66, 5.937], [4.423, 2.023, 8.363], [1.805, 4.212, 6.668], [0.62, 0.262, 8.744], [8.157, 7.502, 16.306], [3.784, 10.035, 8.067], [9.432, 7.019, 6.446], [6.34, 7.835, 6.913], [4.951, 10.463, 12.833], [9.979, 5.224, 10.351], [7.493, 8.674, 9.597], [2.142, 7.154, 14.194], [8.34, 2.939, 5.339], [7.462, 1.465, 7.68], [9.32, 9.386, 14.864], [7.526, 10.295, 9.621], [2.912, 3.638, 12.071], [9.865, 6.122, 11.795], [5.57, 6.957, 11.245], [3.541, 6.37, 7.091], [8.438, 3.956, 7.423], [6.88, 8.628, 14.296], [2.795, 9.296, 5.769], [8.261, 3.592, 18.923], [5.598, 9.187, 6.349], [3.328, 9.231, 16.781], [0.24, 7.899, 5.902], [1.084, 1.425, 12.744], [7.854, 3.265, 24.398], [9.116, 8.577, 22.68], [2.6, 6.614, 22.299], [1.03, 10.305, 20.833], [7.853, 10.266, 24.398], [4.015, 1.511, 24.895], [9.772, 8.562, 18.687], [1.35, 6.76, 25.99], [7.898, 1.513, 26.355], [10.382, 6.762, 24.596], [10.381, 3.262, 24.598], [7.78, 3.17, 22.288], [2.645, 5.011, 26.366], [1.35, 3.26, 25.99], [3.666, 8.561, 22.702], [8.956, 10.403, 20.705], [7.253, 10.087, 16.446], [7.897, 5.012, 26.353], [6.604, 3.26, 25.984], [6.301, 10.209, 20.808], [9.267, 5.011, 24.882], [2.42, 3.322, 22.174], [5.054, 4.971, 20.249], [7.659, 10.219, 22.318], [0.204, 1.511, 26.411], [1.433, 5.044, 21.846], [4.823, 6.924, 16.097], [5.458, 1.51, 26.416], [4.259, 2.12, 16.291], [6.097, 3.566, 21.394], [1.35, 10.26, 25.991], [0.203, 5.012, 26.412], [2.604, 6.764, 24.409], [6.53, 8.466, 22.51], [7.865, 6.846, 22.257], [6.604, 1.451, 22.538], [5.155, 1.628, 21.069], [10.38, 10.26, 24.599], [1.294, 1.562, 22.644], [3.815, 4.942, 22.786], [5.128, 10.26, 24.603], [6.604, 6.759, 25.984], [2.645, 1.514, 26.367], [5.457, 8.509, 26.416], [3.99, 7.566, 17.742], [9.268, 1.511, 24.883], [8.618, 4.987, 22.711], [2.602, 3.265, 24.407], [7.855, 6.764, 24.397], [5.101, 8.479, 21.02], [3.833, 6.727, 20.709], [2.645, 8.513, 26.364], [4.017, 8.51, 24.893], [9.002, 6.975, 20.643], [10.181, 8.652, 20.631], [5.457, 5.01, 26.415], [7.896, 8.512, 26.352], [8.656, 2.803, 20.367], [2.541, 10.372, 22.237], [10.437, 1.477, 21.16], [0.203, 8.509, 26.412], [5.128, 3.26, 24.603], [9.418, 4.666, 18.478], [6.604, 10.259, 25.985], [9.268, 8.51, 24.882], [0.688, 1.999, 14.177], [9.107, 1.566, 22.743], [3.787, 1.508, 22.695], [5.129, 6.76, 24.601], [4.015, 5.01, 24.894], [2.602, 10.267, 24.408], [6.359, 6.483, 20.937], [7.768, 6.784, 18.572], [3.815, 10.305, 20.711], [6.904, 4.491, 19.072], [7.144, 5.889, 14.473], [5.508, 8.298, 18.994], [5.736, 5.497, 10.437], [3.639, 4.46, 16.1], [4.226, 8.566, 14.28], [0.83, 0.596, 17.184], [6.539, 2.116, 15.327], [4.352, 5.443, 18.462], [1.159, 4.937, 15.304], [3.722, 3.308, 20.585], [1.274, 7.742, 21.344], [5.502, 1.604, 19.139], [5.661, 4.224, 14.932], [1.314, 5.094, 19.224], [8.479, 3.75, 14.781], [10.239, 0.854, 12.071], [2.068, 7.037, 17.894], [8.253, 9.914, 12.568], [10.429, 2.878, 16.217], [0.72, 8.844, 16.598], [8.97, 3.104, 12.379], [1.096, 2.863, 20.465], [7.418, 0.261, 18.683], [1.931, 3.428, 17.668], [3.043, 1.21, 18.027], [9.061, 8.321, 9.634], [10.218, 7.738, 11.724]]}, "run_times": ["melt and quench of 2 cells with the learned potential PET-MAD, 64 runs (174 atoms): 2,699 to 5,147 s each on 4 vCPUs (AMD EPYC, Intel Xeon).", "r²SCAN relaxation, 128 runs (174 atoms): 419 to 4,135 s each on 16 vCPUs (AMD EPYC, Intel Xeon).", "a step, with no result as it stopped with an error, 8 runs: 7 to 9 s each on 16 vCPUs (AMD EPYC, Intel Xeon)."]}